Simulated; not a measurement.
{"formula": "Ga2Al2As2O9", "space_group": "Pbam", "property": "Seebeck coefficient against doping and temperature", "of": {"carriers": "electrons"}, "method": {"name": "Boltzmann equation at a constant relaxation time, on r²SCAN's bands with spin–orbit coupling", "program": "The DFT code and BoltzTraP2 26.3.1", "known_error": "In our only tests with gaps over 1 eV in r²SCAN, on three oxides and TiCoSb, whose gaps reach 2.2 eV, it fell short of all 14 measured coefficients, typically by a third."}, "notes": ["BoltzTraP2 interpolated the bands from 171 k-points that symmetry leaves distinct, and misses further points near the edges by about 2 meV.", "Each mass is that of one parabolic band with as many electrons and the same conductivity or Seebeck coefficient.", "The values without an axis are for grains of all orientations side by side.", "While one sign of carrier conducts, the coefficient depends on how the relaxation time changes with energy, and not on its length. The second set of values has scattering in proportion to the density of states, which in doped crystals missed measurements by more, nearly always falling short, and sometimes had the wrong sign.", "The highest power factor is sought among the dopings of 10¹⁷ to 10²¹ per cm³ that give the coefficient the carriers' own sign, and leave the Fermi level within 0.5 eV of the gap.", "Doping only moves the Fermi level in the static crystal's bands, which is crude at 10²¹ per cm³. Phonon drag and polarons are left out, and whether the crystal can be so doped or so heated isn't calculated.", "The remaining notes are on the crystal's structure and ground state.", "The gap in r²SCAN is typically 20 to 30% too narrow, by our tests."], "values": {"net_doping_per_cm3": [1e+18, 1e+19, 1e+20, 1e+21], "seebeck_coefficient_microvolt_per_K": {"300 K": [-472, -277, -108, -24], "600 K": [-563, -366, -180, -52], "900 K": [-617, -419, -228, -77]}, "seebeck_coefficient_with_scattering_by_density_of_states_microvolt_per_K": {"300 K": [-421, -230, -74, -5], "600 K": [-512, -315, -135, -17], "900 K": [-563, -366, -177, -29]}, "seebeck_coefficient_by_axis_microvolt_per_K": {"a": {"300 K": [-472, -277, -109, -28], "600 K": [-564, -367, -181, -55], "900 K": [-618, -421, -230, -79]}, "b": {"300 K": [-473, -278, -109, -12], "600 K": [-565, -368, -182, -45], "900 K": [-619, -422, -230, -77]}, "c": {"300 K": [-470, -276, -107, -25], "600 K": [-560, -363, -177, -50], "900 K": [-613, -415, -224, -72]}}, "conductivity_over_relaxation_time_1e18_per_ohm_m_s": {"300 K": [0.035, 0.35, 3.4, 28], "600 K": [0.034, 0.34, 3.3, 27], "900 K": [0.032, 0.32, 3.2, 26]}, "conductivity_over_relaxation_time_by_axis_1e18_per_ohm_m_s": {"a": {"300 K": [0.049, 0.49, 4.8, 41], "600 K": [0.048, 0.48, 4.7, 40], "900 K": [0.046, 0.46, 4.5, 39]}, "b": {"300 K": [0.018, 0.18, 1.8, 15], "600 K": [0.018, 0.18, 1.8, 15], "900 K": [0.017, 0.17, 1.7, 14]}, "c": {"300 K": [0.038, 0.37, 3.6, 28], "600 K": [0.036, 0.35, 3.4, 27], "900 K": [0.033, 0.33, 3.3, 26]}}, "fermi_level_above_the_conduction_band_bottom_eV": {"300 K": [-0.08, -0.01, 0.08, 0.38], "600 K": [-0.21, -0.09, 0.06, 0.38], "900 K": [-0.36, -0.18, 0.02, 0.36]}, "conductivity_mass_in_electron_masses": {"300 K": [0.8, 0.8, 0.83, 1.0], "600 K": [0.84, 0.84, 0.86, 1.0], "900 K": [0.88, 0.88, 0.89, 1.1]}, "seebeck_mass_in_electron_masses": {"300 K": [0.84, 0.85, 0.85, 0.8], "600 K": [0.86, 0.86, 0.86, 0.87], "900 K": [0.87, 0.87, 0.87, 0.88]}, "highest_power_factor_over_relaxation_time_1e10_W_per_m_K2_s": {"300 K": 4.1, "600 K": 11, "900 K": 19}, "doping_at_that_power_factor_per_cm3": {"300 K": 6e+19, "600 K": 2e+20, "900 K": 3e+20}, "seebeck_coefficient_at_that_power_factor_microvolt_per_K": {"300 K": -137, "600 K": -134, "900 K": -143}, "gap_of_these_bands_eV": 4.08}, "structure": {"cell": {"a": 7.787, "b": 7.935, "c": 5.645}, "sites": [["Ga", "4g", 0.1559, 0.3376, 0], ["Al", "4e", 0, 0, 0.245], ["As", "4h", 0.1892, 0.6851, 0.5], ["O", "2c", 0, 0.5, 0], ["O", "4g", 0.1177, 0.8988, 0], ["O", "4h", 0.1354, 0.9082, 0.5], ["O", "8i", 0.1501, 0.1942, 0.2664]], "relaxed_in": "r²SCAN", "starting_structure": "a guess, made by putting other elements into another crystal's structure, and relaxing or resizing it with learned potentials"}, "ground_state": {"method": "r²SCAN", "program": "dft", "energy_above_hull_meV_per_atom": 0, "magnetic_order": "none"}, "notes_on_the_results": {"notes": ["The bands have a gap of 4.08 eV, against a gap of 4.09 eV without spin–orbit coupling.", "Within 0.3 eV of their bottom, the conduction bands have minima at the zone-boundary point k = (0, 0, 0.5) (one valley). Here k is in the reciprocal axes of the conventional cell. Valleys with a barrier of under 15 meV between them count as one."]}, "run_times": {"this_property": ["r²SCAN+SOC single point with band energies, 3 runs (30 atoms, 24 k-points): from 25 s (bands at 30 k-points) to 2.1 min (bands at 152 k-points) on 16 vCPUs (Intel Xeon), summing to 3.3 min.", "BoltzTraP2, band interpolation and Boltzmann transport (30 atoms, 14 bands, 171 irreducible k-points): 5 s on 4 vCPUs (AMD EPYC).", "BoltzTraP2, band interpolation and search for valleys (30 atoms, 14 bands, 171 irreducible k-points): 3 s on 4 vCPUs (AMD EPYC).", "Together these used 53 vCPU-minutes."]}}